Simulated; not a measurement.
{"formula": "Y2AlSn2", "space_group": "Immm", "property": "Mössbauer parameters", "of": {"nucleus": "119Sn"}, "method": {"name": "r²SCAN", "program": "dft", "known_error": "In our tests its isomer shifts missed 27 measured ones by 0.12 mm/s on average, and its splittings were typically a quarter off, and too large for tin(II)."}, "notes": ["The parameters are for atoms at rest. Velocities are for the γ ray of 23.87 keV. The splitting has the sign of eQVzz, for the excited level's tabulated quadrupole moment Q of −132 mb (Stone, IAEA, INDC(NDS)-0833, 2021).", "The isomer shift is against CaSnO₃ or SnO₂, from the density at the nucleus by a straight line that is fitted to the measured shifts of 27 sites. How well it ranks similar crystals hasn't been tested.", "Spin–orbit coupling is left out, which can move the gradients at and beside Sn. In our tests it moved some heavy elements' by next to nothing, and Bi's in Bi₂Se₃ by over half.", "Where the asymmetry is near 1, the signs and Vzz's axis say little."], "structure": {"cell": {"a": 4.268, "b": 6.597, "c": 9.023}, "sites": [["Y", "4i", 0, 0, 0.2842], ["Al", "2b", 0, 0.5, 0.5], ["Sn", "4g", 0, 0.2797, 0]], "relaxed_in": "r²SCAN", "starting_structure": "a guess, made by putting other elements into another crystal's structure, and relaxing or resizing it with learned potentials"}, "values": {"sites": {"Sn": {"isomer_shift_mm_per_s": 1.89, "quadrupole_splitting_mm_per_s": -1.56, "Vzz_1e21_V_per_m2": 16.6, "asymmetry": 0.92, "Vzz_axis": "along b (towards a neighbouring Sn)"}}}, "ground_state": {"method": "r²SCAN", "program": "dft", "energy_above_hull_meV_per_atom": 63, "magnetic_order": "none"}, "notes_on_the_results": {"notes": ["By Löwdin's projections, Sn's valence shell holds 1.29 s and 3.03 p electrons, of which the p orbital along the axis of Vzz holds 0.83 electrons, and the two across it 1.10 each on average. These counts move charge from anions to cations, so they compare only between sites with like neighbours, and to about 0.03 electron. In our tests such counts followed large changes of a gradient, but not always those of about 10%. In a few test crystals an s electron was worth about +3.6 mm/s of shift, and a p electron −0.4."]}, "run_times": {"this_property": ["r²SCAN single point with electric field gradients (5 atoms, 3,200 k-points): 11 s on 16 vCPUs (AMD EPYC).", "r²SCAN single point with electric field gradients (5 atoms, 1,536 k-points): 16 s on 4 vCPUs (AMD EPYC).", "r²SCAN single point (5 atoms, 720 k-points): 13 s on 4 vCPUs (AMD EPYC).", "Together these used 4.9 vCPU-minutes."]}}